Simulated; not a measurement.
{"film": "amorphous In–Ga oxide (In:Ga = 2:1)", "defect": "one added H", "method": "Plane-wave PAW DFT in VASP 6.6.1, with the potentials In_d, Ga_d_GW, Zn, O and H, at 450 eV, in a periodic amorphous cell of about 72 metal atoms, made self-consistent at the one k-point (¼, ¼, ¼). Each run begins with a rough one in PBEsol, which in a charged cell gives a BRMIX warning, as it starts from neutral atoms. Every run is a single point at a structure that r²SCAN relaxed in our DFT code, in a cell that a learned potential had quenched. A defect's structure is a minimum from a search about one site. It needn't be the lowest there, nor its charge the stable one. The cell has one defect for about 100 O, and a uniform background cancels any charge. Its O are matched to the perfect film's by the least movement, which also names any vacant site, and a distance from the defect is from the nearest of that site and its H. r²SCAN and LAK are meta-GGAs, and HSE06 is a screened hybrid. A shift is a core electron's binding energy, as XPS sees it, less its element's mean in the perfect cell. An initial-state shift has no hole, and is that of the depth of r²SCAN's 1s level, for the metals too. A shift with the hole comes from the cost in total energy of taking an electron from one atom's O 1s, In 3d, Ga 2p or Zn 2p shell and out of the cell, while the valence electrons relax, without spin, and the atoms and the other core electrons are held. That cost less the 1s level's depth is set against its mean over eight O, or two atoms of that metal, drawn at random from the perfect cell, and the difference is added to the initial-state shift. A defect's cell is aligned with the perfect one on the levels of the half of the atoms that lie furthest from the defect. The atoms described are any hydroxyl's O, the nearest metal to any H on metal and, where electrons are trapped, the nearby metal or pair of metals whose spheres gain most s electrons in r²SCAN. Beside an H, those must also match the metals that hold the electrons in our DFT code. If that leaves no O or no metal, the most changed one is added, which is that within 4 Å whose 1s level the defect moves most, up or down. In, Ga and Zn count as bonded to O within 2.65, 2.35 and 2.5 Å, and to H within 2.45, 2.2 and 2.25, and H to O within 1.3.", "film's_making": "The film is modelled by 8 cubic, periodic and stoichiometric cells of 180 atoms, with no surface and no hydrogen of their own. A learned potential cooled each from a melt, at 10 K/ps from 1,900 to 700 K, at no pressure. r²SCAN relaxed the cells to zero pressure, though a cube keeps a shear stress of about 1 GPa, and aged them: it put a vacancy (neutral, and +2) or a proton at each O, or a hydride beside each metal atom, relaxed, undid that and relaxed again, and kept any form that was over 0.04 eV lower with no O–O or metal–metal bond. A wider search can still find lower ones. A sputtered or ALD film isn't made so, and its structure may differ.", "known_errors": "An initial-state shift can have the wrong sign beside a defect: in our first 450 or so defects, r²SCAN's hole added 0.4 to 1.0 eV at a hydroxyl, and took 0.3 to 1.0 eV from a metal with trapped electrons, 0.2 ± 0.1 from a hydride's metal and 0.1 ± 0.2 from an O beside a vacancy. Beside a charged defect that was alone, with no free carriers, the shifts would be roughly 0.2 eV higher for each positive charge and lower for each negative one, which can be 100% of them, and that isn't added. The few drawn atoms leave the zero of the shifts with a hole unsure by about 0.04 eV, or 8% of a shift of 0.5 eV. In five defects' cells, a cutoff of 600 eV or four k-points moved r²SCAN's shifts by at most 0.01 eV, or 2% of their mean size. Between gases, such shifts were within about 5% of those of PySCF with all electrons, though each metal had only two or three gases. No larger cell was tried, and no second code has repeated a film.", "lab_check": "Against hydroxyls' measured O 1s shifts in eight crystalline hydroxides and oxyhydroxides, r²SCAN's were 14% (0.16 eV) off on average, mostly too small, which passes our bar of 25%. LAK's and HSE06's were 12% off. In amorphous InGaZnO₄, ZnGa₂O₄ and ZnAl₂O₄, seven separations of O 1s from a metal's line, less the same in that metal's own oxide, were 92% (0.23 eV) off in r²SCAN, which misses that bar, though the sources themselves scatter by 0.1 to 0.3 eV. The shifts of metal–metal bonds in GaSe and InSe had the right sign and were 33% too small, but are too few for a test. No shift at a vacancy or a hydride was checked.", "series": "XPS shifts: added H atoms in amorphous In–Ga oxide (In:Ga = 2:1)", "cell": {"name": "cell 7, site 147", "atoms_with_no_defect": "In48 Ga24 O108", "side_Å": 13.21, "film's_density_g/cm³": 6.44}, "charge": "−1", "hydrogen_is": "a hydroxyl", "atoms_within_4_Å_of_the_defect_or_described_below,_by_their_numbers_in_this_cell,_xyz_in_Å": "H 180: 0.00 0.00 0.00; O 155: -0.95 0.10 -0.15; O 147: 2.18 0.16 0.94; Ga 63: -1.72 -1.63 0.50; O 177: 1.58 -1.33 -1.47; In 6: 2.40 0.56 -1.10; O 99: -1.45 -0.87 2.22; In 44: -1.96 1.19 1.61; O 141: 0.63 1.12 -2.50; Ga 48: 1.45 1.58 1.85; O 143: -0.38 -2.90 0.43; In 42: -1.44 0.59 -2.55; O 175: -0.19 2.40 1.80; O 130: 1.77 2.55 -0.56; Ga 55: 0.18 -1.39 2.86; In 12: 1.81 -2.65 0.15; O 159: -1.15 -1.63 -2.61; O 120: 0.92 0.32 3.24; Ga 59: 0.61 -1.77 -3.00; Ga 54: 0.51 3.03 -1.89; O 116: 1.67 -2.30 2.25; O 91: -3.17 -1.67 -0.67; O 110: -2.67 2.91 0.57; In 15: -3.84 0.35 -1.19", "about_this_form": ["In r²SCAN this form's highest filled level lies over the conduction edge or within 0.3 eV of it, so in a larger cell the band may take its electrons.", "Its H is bonded as at charge +1, and metals nearby trap the two further electrons. Except in Ga-rich films with no In, such forms nearly always lie over their site's form at +1 in HSE06, even with the Fermi level at the conduction edge."], "atoms": [{"line": "O 1s of atom 155", "is": "a hydroxyl's O", "neighbours_(and_how_many_O_each_metal_has)": "Ga at 2.00 Å (5 O), In at 2.30 Å (6 O), In at 2.50 Å (5 O); H at 0.970 Å", "from_the_defect_Å": 0.97, "in_the_perfect_film": "In at 2.07 Å (5 O), In at 2.12 Å (5 O), In at 2.39 Å (6 O), In at 2.46 Å (6 O)", "moved_from_there_Å": 1.82, "initial-state_shift_in_r²SCAN_eV": 0.78, "of_which_the_change_from_the_perfect_film_eV": 0.79, "shift_with_the_hole_eV": {"r²SCAN": 1.46, "LAK": 1.61, "HSE06": 1.41}}, {"line": "In 3d of atom 15", "is": "a metal with a share of the trapped electrons", "neighbours": "O at 2.19, 2.19, 2.20 and 2.23 Å; nearest metal In at 2.77 Å", "from_the_defect_Å": 4.04, "in_the_perfect_film": "O at 2.10, 2.12, 2.13, 2.13 and 2.17 Å; nearest metal Ga at 3.02 Å", "moved_from_there_Å": 0.43, "s_electrons_gained_in_r²SCAN": 0.14, "initial-state_shift_in_r²SCAN_eV": 0.14, "of_which_the_change_from_the_perfect_film_eV": 0.18, "shift_with_the_hole_eV": {"r²SCAN": -0.47, "LAK": -0.5, "HSE06": -0.52}}, {"line": "In 3d of atom 42", "is": "a metal with a share of the trapped electrons", "neighbours": "O at 2.14, 2.15, 2.24, 2.37 and 2.50 Å; nearest metal In at 2.77 Å", "from_the_defect_Å": 2.98, "in_the_perfect_film": "O at 2.04, 2.07, 2.07, 2.21 and 2.32 Å; nearest metal Ga at 3.11 Å", "moved_from_there_Å": 0.34, "s_electrons_gained_in_r²SCAN": 0.09, "initial-state_shift_in_r²SCAN_eV": 0.08, "of_which_the_change_from_the_perfect_film_eV": -0.14, "shift_with_the_hole_eV": {"r²SCAN": -0.51, "LAK": -0.53, "HSE06": -0.57}}], "other_atoms_within_4_Å": {"columns": "the atom (and its neighbours), its distance from the defect in Å, its initial-state shift in r²SCAN, and the change in that from the perfect film, in eV", "rows": ["O 147 (In2Ga) 2.38 -0.03 0.18", "Ga 63 (5 O, was 4 O) 2.42 0.00 -0.42", "O 177 (In2Ga) 2.53 -0.18 -0.22", "In 6 (6 O) 2.70 -0.07 0.08", "O 99 (InGa2) 2.79 0.09 -0.56", "In 44 (6 O) 2.80 -0.16 0.01", "O 141 (In3Ga) 2.81 -0.15 -0.12", "Ga 48 (4 O) 2.83 0.17 0.12", "O 143 (InGa2) 2.96 -0.23 -0.11", "O 175 (InGa2) 3.01 0.19 0.11", "O 130 (In2Ga) 3.16 -0.44 -0.03", "Ga 55 (4 O) 3.19 0.13 -0.26", "In 12 (5 O) 3.21 0.04 0.00", "O 159 (In2Ga, was In2Ga2) 3.29 -0.47 -1.31", "O 120 (Ga3) 3.38 0.49 0.04", "Ga 59 (4 O) 3.54 -0.22 -0.54", "Ga 54 (5 O) 3.61 -0.39 -0.07", "O 116 (In3Ga) 3.63 0.07 -0.11", "O 91 (In2Ga2, was InGa2) 3.64 -0.05 -0.25", "O 110 (In3) 3.99 -0.43 0.16"]}, "initial-state_shifts_in_r²SCAN_of_the_cell's_107_O_other_than_a_hydroxyl's": {"mean_change_from_the_perfect_film_of_the_12_within_4_Å_eV": -0.18, "greatest_eV": {"here": 0.92, "at_the_same_sites_in_the_perfect_film": 0.89}, "number_over_+0.8_eV": {"here": 1, "at_the_same_sites_in_the_perfect_film": 3}}, "rough_addition_to_the_shifts_beside_the_defect_if_it_were_alone,_with_no_background_or_free_carriers,_as_a_point_charge_in_the_film's_calculated_static_permittivity_eV": -0.17, "mean_seconds_for_one_hole_on_16_vCPUs,_with_the_last_two_starting_from_r²SCAN's_orbitals": {"the start in PBEsol": 278, "r²SCAN": 453, "LAK": 648, "HSE06": 2519}, "run_times": ["r²SCAN ground state, with core levels and field gradients, in VASP, 2 runs (180 to 181 atoms): 675 to 745 s each on 16 vCPUs (AMD EPYC).", "single points with a core hole in r²SCAN, then LAK, then HSE06, in VASP, 3 runs (181 atoms): 3,675 to 4,244 s each on 16 vCPUs (AMD EPYC, Intel Xeon).", "LAK ground state, with core levels and field gradients, in VASP (181 atoms): 808 s on 16 vCPUs (Intel Xeon).", "HSE06 ground state, with core levels and field gradients, in VASP (181 atoms): 2,692 s on 16 vCPUs (Intel Xeon)."]}